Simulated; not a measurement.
{"formula": "RuGe", "space_group": "P2_13", "property": "point defect", "of": {"defect": "Ga on Ge's site"}, "method": {"name": "DD-RSH-CAM supercell at one k-point, with the atoms held where r²SCAN left them after a search in PBEsol, and corrected for its size", "program": "VASP 6.6.1, with our DFT code for the band gap and the permittivities, and pydefect 0.10.1 for the correction", "known_error": "Four deep acceptors' levels were 0.4 to 1.2 eV deeper than measured."}, "notes": ["Those differ slightly, which adds to the error of any difference between the runs, and can by itself fail a check.", "This method can miss carriers that trap themselves on low-spin Co in its oxides, so it may miss one on Ru here, and a shallow level may in truth be deep.", "Only the nearest neighbours are listed, so longer bonds may be left out.", "A shallow level's depth isn't the hybrid's own, since the model takes its mass and permittivity from the study in r²SCAN.", "The remaining notes are on the crystal's structure and ground state.", "In an intermetallic compound, boride, carbide or silicide of a transition metal, the gap in r²SCAN can be too wide as well as too narrow."], "caution": "Some of these results are doubtful; see the notes after them.", "structure": {"cell": {"a": 4.854}, "sites": [["Ru", "4a", 0.3727, 0.3727, 0.3727], ["Ge", "4a", 0.6639, 0.6639, 0.6639]], "relaxed_in": "r²SCAN", "starting_structure": "a calculated one from the Materials Project"}, "values": {"host_band_gap_eV": 0.35, "stable_charges": [0, -1], "transition_levels": [{"charges": "0/-1", "above_valence_band_eV": 0.0, "below_conduction_band_eV": 0.35, "kind": "shallow acceptor"}]}, "ground_state": {"method": "r²SCAN", "program": "our DFT code", "energy_above_hull_meV_per_atom": 7, "magnetic_order": "none"}, "notes_on_the_results": {"notes": ["Charges from +1 to −1 were calculated, in a supercell of 64 atoms whose images lie 9.7 Å apart. There, at one mean-value k-point, away from Γ, VASP relaxed six defect structures with PBEsol, and then, with r²SCAN, the best at each charge that the defect held. A relaxation stops, often at its first step in the second functional, once it is predicted to gain under 4 meV more in the first or 8 meV in the second, and that gain is counted. One that runs out of steps may have up to 50 meV left. The size correction (after Kumagai and Oba) uses a static permittivity of 54, from our DFT code's perturbation theory with r²SCAN. That functional gives this crystal a direct gap of only 0.29 eV, so the permittivity is a rough one, from a coarse k-mesh that avoids the points of high symmetry.", "VASP then ran DD-RSH-CAM on two of the defect's structures and on the perfect cell, with the atoms held. Those are the states that were stable in r²SCAN or might become so, and the hybrid hasn't tested any other charge. The valence-band top is the perfect cell's highest level, moved by r²SCAN's step from its k-point to the true top, and the gap of 0.4 eV is DD-RSH-CAM's by our DFT code. DD-RSH-CAM's share of exact exchange falls from 100% at short range to 2% at long range, which is the inverse of the crystal's electronic permittivity, and is half way between at 0.3 Å. Where a band edge is made of d levels whose shell isn't full, DD-RSH-CAM's gap can be far too wide: by 1 to 3 eV in the monoxides from MnO to NiO (Liu et al., 2020, J. Phys.: Condens. Matter 32, 015502). In our tests it is 0.7 eV too wide in TiO₂, whose shell is empty, and in LiCoO₂, whose cobalt has no moment, it is 6.5 eV where HSE06 gives 4.2.", "As the Fermi level rises through the gap, the defect's charge goes from 0 to −1. (0/−1) is shallow: no deeper state of its hole was found, and a hydrogen-like model with a calculated band mass of 1.7 free-electron masses binds it by under 0.01 eV. No positive state was found to be stable in the gap.", "Counting from the valence-band top, the study from r²SCAN's energies, in HSE06's gap of 0.6 eV, has (0/−1) shallow, under 0.01 eV from the valence-band top by a hydrogen-like model.", "At a charge of −1, it has 7 Ru at 2.48 to 2.80 Å and 6 Ge at 2.99 Å, where Ge had 7 Ru at 2.45 to 2.80 Å and 6 Ge at 3.02 Å.", "In DD-RSH-CAM some of the charge is in a band at a charge of 0, so that state is left out.", "These further numbers aren't settled. A state at a charge of 0 isn't counted, since some of the charge is in a band. If it is counted, then by DD-RSH-CAM's own states, at 0 and −1, (0/−1) lies 0.03 eV above the valence-band top. The energy of so spread a hole depends on the cell. At its one k-point, the perfect crystal's highest filled level lies 0.09 eV below the valence-band top, and the hole gains up to 0.05 eV by exchange with itself.", "The remaining notes are on the crystal's structure and ground state.", "Learned potentials relaxed some other structures of this formula and put them higher, and DFT didn't calculate them, so one may still be lower."]}, "run_times": {"this_property": ["Our DFT code, r²SCAN DFPT permittivity and Born charges with their ground state (8 atoms, 432 k-points, 1,024-point k-mesh for the density and further k-points of its own for the field's response): 41 s on 16 vCPUs (AMD EPYC).", "Our DFT code, RPA@r²SCAN dielectric matrix at one q-point with its ground state (8 atoms, 4 k-points, 1,027 empty bands, 150 eV screening cutoff): 8 s on 16 vCPUs (AMD EPYC).", "Our DFT code, DD-RSH-CAM single point (8 atoms, 128 k-points): 25 s on 16 vCPUs (AMD EPYC).", "Our DFT code, DD-RSH-CAM's screened stand-in single point with band energies, 2 runs (8 atoms, 128 k-points): 41 s (bands at 2 k-points) and 2.5 min (bands at 14 k-points) on 16 vCPUs (AMD EPYC).", "Our DFT code, r²SCAN single point (8 atoms, 5×5×5 k-mesh): 4 s on 4 vCPUs (AMD EPYC 9R45).", "Our DFT code, HSE06 single point with band energies, 4 runs (8 atoms, 128 k-points): from 33 s (bands at 2 k-points) to 2.5 min (bands at 15 k-points) on 16 vCPUs (AMD EPYC), summing to 7.3 min.", "Our DFT code, r²SCAN single point with band energies (8 atoms, 250 k-points, bands at 4 k-points): 8 s on 4 vCPUs (AMD EPYC).", "Our DFT code, r²SCAN DFPT permittivity and Born charges with their ground state (8 atoms, 5×5×5 k-mesh): 4.9 min on 4 vCPUs (AMD EPYC).", "Our DFT code, r²SCAN DFPT Γ-point phonons with their ground state (8 atoms, 5×5×5 k-mesh): 17 min on 4 vCPUs (AMD EPYC).", "pydefect, finite-size charge corrections, 6 runs: 2 to 3 s each on 4 vCPUs, summing to 14 s.", "Its runs, timed or not, include those on the perfect crystal, and the semilocal search for the defect's structures."]}}